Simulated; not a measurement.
{"formula": "TaSeS", "space_group": "P-3m1", "property": "Bader charges", "method": {"name": "r²SCAN+rVV10, with Bader's analysis of the density", "program": "our DFT code", "known_error": "In our tests on over 100 crystals, our DFT code's and VASP's mean charges of an element differed by 0.01 e in the median, and by about 0.3 e at most, in perchlorates, where our DFT code's match a calculation with all the electrons."}, "notes": ["A Bader charge is not an oxidation state: in a salt it's usually smaller, and in an alloy it also counts how the atoms share the space.", "Our own script averages the atoms' charges, and gives any maximum of the density on a bond between two like atoms of a non-metal or metalloid to those atoms.", "Electrons between the atoms, as in an electride, count as an atom's unless the density has a maximum there.", "The values leave out spin–orbit coupling.", "The remaining notes are on the crystal's structure and ground state.", "The magnetic orders were compared without spin–orbit coupling, which is strong on Ta, and can change which is lowest."], "caution": "The crystal's structure or ground state is in some doubt; see the notes after the results.", "structure": {"cell": {"a": 3.392, "c": 12.592}, "sites": [["Ta", "2c", 0, 0, 0.2357], ["Se", "2d", "1/3", "2/3", 0.3716], ["S", "2d", "1/3", "2/3", 0.1163]], "relaxed_in": "r²SCAN+rVV10", "starting_structure": "a calculated one from the Alexandria database"}, "values": {"mean_charges_e": {"Ta": 1.75, "Se": -0.79, "S": -0.96}, "mean_basin_volumes_Å3": {"Ta": 13.3, "Se": 26.1, "S": 23.3}}, "ground_state": {"method": "r²SCAN+rVV10", "program": "our DFT code", "energy_above_hull_meV_per_atom": 6, "magnetic_order": "ferromagnetic", "kind_of_order_is_decided_in_this_method": false}, "notes_on_the_results": {"notes": ["The remaining notes are on the crystal's structure and ground state.", "The crystal's relaxation began in space group C2/m with 6 atoms in the primitive cell, and ended within 0.03 Å of the higher symmetry of space group P-3m1.", "The magnetic order is undecided, since the lowest states are too close to rank with confidence. DFT often gives a metal weak moments that the real one lacks, so this one's may not be real.", "Spin–orbit coupling takes the ground state's density of states at the Fermi level from 0.45 to 0.59 per eV per atom."]}, "run_times": {"this_property": ["Our DFT code, r²SCAN+rVV10 single point with Bader charges (6 atoms, 756 k-points, spin-polarised): 47 s on 16 vCPUs (AMD EPYC)."]}}